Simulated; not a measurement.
{"formula": "Ca3Ag2Ga9", "space_group": "Immm", "property": "relaxed structure and formation energy", "method": {"name": "r²SCAN", "program": "dft", "known_error": "On alloys and other crystals with few anions or none in our tests, it missed measured formation enthalpies by 0.05 eV per atom and volumes by 1.5% on average. Its competing phases and elements may have used any of our builds. Put on one zero, their energies agreed within 0.13 meV per atom in nine of ten, but about one magnetic run in fifty ended in another state."}, "notes": ["A learned potential took the relaxation's first steps, and DFT finished it. No distortion of lower symmetry was looked for, except any that an order of spins or orbitals brings, so the crystal may be unstable against one.", "The hull is built from a list of measured and predicted phases of these elements, in the same method. Most of those were relaxed by a learned potential and then loosely by DFT, which in a few left the potential's cell as it was.", "In our tests the cohesive energies of 22 transition metals missed by 0.4 eV per atom on average, and a compound carries its elements' errors in proportion.", "The states at the Fermi level are averaged over about 0.1 eV.", "A label such as Ca1 counts that element's sites, in the structure's order.", "The formation energy is relative to fcc Ca, fcc Ag and α-Ga.", "Our list of phases has no other structure of this formula, so none was compared."], "structure": {"cell": {"a": 4.345, "b": 9.617, "c": 12.891}, "sites": [["Ca", "2a", 0, 0, 0], ["Ca", "4i", 0, 0, 0.2999], ["Ag", "4h", 0, 0.1853, 0.5], ["Ga", "2d", 0.5, 0, 0.5], ["Ga", "8l", 0, 0.2789, 0.1452], ["Ga", "8l", 0, 0.3678, 0.3413]], "relaxed_in": "r²SCAN", "before_relaxation": {"source": "a calculated one from the Alexandria database", "space_group": "Immm", "cell": {"a": 4.421, "b": 9.707, "c": 12.977}, "sites": [["Ca", "2a", 0, 0, 0], ["Ca", "4i", 0, 0, 0.2988], ["Ag", "4h", 0, 0.1828, 0.5], ["Ga", "2d", 0.5, 0, 0.5], ["Ga", "8l", 0, 0.2795, 0.1456], ["Ga", "8l", 0, 0.3675, 0.3419]]}}, "values": {"formation_energy_eV_per_atom": -0.432, "energy_above_hull_meV_per_atom": 1, "cohesive_energy_eV_per_atom": 3.11, "band_gap_eV": 0.0, "states_at_fermi_level_per_eV_per_atom": 0.17, "unenhanced_sommerfeld_coefficient_mJ_per_K2_per_mol_of_atoms": 0.4, "density_g_per_cm3": 5.94, "volume_Å3_per_atom": 19.24, "magnetic_order": "none", "dimensions_of_bonding": 3, "is_polar": false, "nearest_neighbours_Å": {"Ga–Ga": 2.54, "Ag–Ga": 2.69, "Ca–Ga": 3.11}, "neighbours": {"Ca1": "12 Ga (8 at 3.24 and 4 at 3.27 Å)", "Ca2": "12 Ga at 3.11 to 3.37 Å and 2 Ag at 3.14 Å", "Ag": "8 Ga (2 at 2.69, 2 at 2.81 and 4 at 2.89 Å) and 2 Ca at 3.14 Å", "Ga1": "4 Ag at 2.81 Å, 4 Ga at 2.83 Å and 4 Ca at 3.37 Å [cuboctahedron]", "Ga2": "4 Ga (2 at 2.60, 1 at 2.67 and 1 at 2.83 Å), 2 Ag at 2.89 Å and 4 Ca (2 at 3.12, 1 at 3.27 and 1 at 3.34 Å)", "Ga3": "4 Ga (1 at 2.54, 2 at 2.60 and 1 at 2.67 Å), 1 Ag at 2.69 Å and 4 Ca (2 at 3.11 and 2 at 3.24 Å)"}, "shortest_distances_of_other_pairs_Å": {"Ag–Ag": 3.57, "Ca–Ca": 3.87}, "lowest_mixture_of_other_formulas": [{"formula": "Ca3Ag3Ga8", "space_group": "Immm", "share_of_atoms": 0.667, "formation_energy_eV_per_atom": -0.429, "structure_is_from": "OQMD"}, {"formula": "CaGa4", "space_group": "I4/mmm", "share_of_atoms": 0.298, "formation_energy_eV_per_atom": -0.422, "structure_is_from": "the Materials Project"}, {"formula": "CaGa2", "space_group": "P6_3/mmc", "share_of_atoms": 0.036, "formation_energy_eV_per_atom": -0.601, "structure_is_from": "the Materials Project"}], "energy_above_that_mixture_meV_per_atom": 1}, "notes_on_the_results": {"notes": ["The relaxed crystal is itself among the listed phases, one from Alexandria.", "No moments survive from a start with parallel spins."]}, "run_times": {"relaxation_and_ground_state": ["The learned potential PET-MAD, first guess at the structure, which DFT may not use (14 atoms): 12 s on 4 vCPUs (Intel Xeon).", "r²SCAN single point, 4 runs (14 atoms): from 12 s (40 k-points, spin-polarised) to 17 s (324 k-points) on 4 vCPUs, summing to 57 s.", "r²SCAN relaxation (14 atoms, 135 k-points, 6 steps): 41 s on 4 vCPUs (Intel Xeon 6975P-C).", "r²SCAN relaxation (14 atoms, 324 k-points, 4 steps): 12 s on 16 vCPUs (AMD EPYC).", "r²SCAN single point with band energies (14 atoms, 160 k-points, bands at 135 k-points): 11 s on 16 vCPUs (Intel Xeon 6975P-C).", "Together these used 13 vCPU-minutes."]}}